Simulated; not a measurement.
{"formula": "PuTcB4", "space_group": "Pbam", "property": "surface energy and work function", "of": {"face": "(1 0 0)", "termination": "B (out of PuTcB2), with B at 0.45 Å, PuTcB (out of PuTcB2) at 1.43 Å and B at 2.03 Å beneath it as cut"}, "method": {"name": "r²SCAN on a slab", "program": "dft", "known_error": "In our r²SCAN tests on four faces of Fe and Ni, work functions were 0.25 to 1.0 eV too low, and Fe's mean surface energy matched measurement; other magnets' are untested."}, "notes": ["The slab was started in the crystal's magnetic order, and no other was tried at the face.", "Its f electrons can settle in other orbitals than the crystal's, which isn't checked directly. In our tests that moved a metal's surface energy by about 0.1 J/m², and made an oxide's far too high.", "The surface stress is rough: in our test on one face of a metal, it went from 0.8 to 1.9 N/m with the mesh and the thickness.", "The moments are sizes, for each element's outermost atoms, however deep those lie. Each is within a sphere whose radius is about 0.4 of its atom's shortest bond, so a change in that bond at the face changes the value by that alone.", "The cut isn't flat, but goes round some atoms.", "The slab is bare and stoichiometric. A learned potential (PET-OMat) chose its cut and starting positions, from which r²SCAN relaxed it. A reconstruction may have been missed, and no other thickness was tried.", "The values leave out spin–orbit coupling.", "The remaining notes are on the crystal's structure and ground state.", "A partly filled 5f shell has several states in r²SCAN, and a calculation can end in one that is up to 0.1 eV per atom above the lowest, with another gap and another ranking of the magnetic orders. In our tests, r²SCAN's volumes for metals with moments on plutonium ran from 6% too small to 10% too large.", "The ground state's moments on plutonium are the spins alone, without the orbital moments that spin–orbit coupling brings. The real moments on plutonium, and their order, may be quite different, and in many such metals they vanish.", "DFT can miss strong correlation in the 5f bands of plutonium, so the real states at the Fermi level may be quite different.", "r²SCAN can give a metal moments that are too large, or that the real one lacks, and can choose the wrong order."], "caution": "Some of these results are doubtful; see the notes after them.", "structure": {"cell": {"a": 5.971, "b": 11.562, "c": 3.613}, "sites": [["Pu", "4g", 0.1252, 0.1506, 0], ["Tc", "4g", 0.1331, 0.4095, 0], ["B", "4h", 0.0235, 0.6915, 0.5], ["B", "4h", 0.1126, 0.5469, 0.5], ["B", "4h", 0.1372, 0.9688, 0.5], ["B", "4h", 0.2129, 0.8151, 0.5]], "relaxed_in": "r²SCAN", "starting_structure": "a calculated one from the Materials Project", "slab": {"atoms": 96, "thickness_A": 11.9, "surface_cell": {"a": 7.23, "b": 11.56, "gamma": 90.0}}}, "values": {"surface_energy_J_per_m2": 2.76, "work_function_eV": 3.96, "tensile_surface_stress_averaged_over_directions_N_per_m": 1.5, "outer_atoms_move_out_from_slab_middle_A": {"B": -0.35}, "moment_within_spheres_of_topmost_atoms_μB": {"Pu": 4.47}, "their_moment_within_spheres_in_the_crystal_μB": {"Pu": 4.18}}, "ground_state": {"method": "r²SCAN", "program": "dft", "energy_above_hull_meV_per_atom": 0, "magnetic_order": "antiferromagnetic"}, "notes_on_the_results": {"notes": ["The final run, on a finer mesh than the relaxation's, leaves forces of up to 0.14 eV/Å, so the moves are rough.", "The cut breaks 47.9 Pu–B (2.67 to 2.81 Å), 14.4 Pu–Tc (3.02 to 3.14 Å) and 9.6 B–B (1.79 to 1.82 Å) bonds per nm², for the two new faces together."]}, "run_times": {"this_property": ["The learned potential PET-OMat, first guess at the structure, which DFT may not use (48 atoms): 8 s on 4 vCPUs (AMD EPYC).", "The learned potential PET-OMat, screening and relaxations of candidate slabs, 4 runs: from 82 s (at most 96 atoms, 1 face) to 8.0 min (at most 195 atoms, 8 faces) on 16 vCPUs (AMD EPYC), summing to 15 min.", "r²SCAN relaxation in a fixed cell, with its SCF unconverged, 2 runs (144 atoms, 14 k-points, spin-polarised, cell with vacuum): 62 min to 1.9 h each on 32 vCPUs (Intel Xeon).", "r²SCAN relaxation in a fixed cell, out of memory (144 atoms, 14 k-points, spin-polarised, cell with vacuum): 5 s on 32 vCPUs (Intel Xeon).", "r²SCAN relaxation in a fixed cell, 2 runs (spin-polarised, cell with vacuum): 14 min (48 atoms, 35 k-points, 6 steps) and 86 min (96 atoms, 20 k-points, 5 steps) on 16 vCPUs (Intel Xeon).", "r²SCAN single point, 4 runs (spin-polarised): from 5.8 min (48 atoms, 440 k-points) to 2.9 h (96 atoms, 40 k-points, cell with vacuum) on 16 vCPUs (Intel Xeon), summing to 3.6 h.", "Together these used 182 vCPU-hours.", "These runs were for 3 cuts of its faces together."]}}